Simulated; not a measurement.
{"formula": "ZnGa2Se4", "space_group": "I-4", "property": "infrared spectrum", "method": {"name": "r²SCAN, from the harmonic vibrations at Γ and the Born charges", "program": "dft", "known_error": "In our tests of r²SCAN on 200 measured infrared and Raman lines of 41 crystals, half of the frequencies were within 1.6% and nine in ten within 7%, soft ones worst, but no intensity was compared with a measurement."}, "notes": ["By symmetry, the optical modes are 3A, seen in Raman spectra alone; and 5B + 5E, seen in both Raman and infrared spectra.", "Only a few kinds of bond are examined in naming a mode's motion, so it may also stretch others.", "The lines are at their harmonic, transverse frequencies. Stability away from Γ wasn't calculated. Intensities are areas, averaged over directions and for a mole of the formula as it's written. A relative one has the largest as 100, and is null where symmetry forbids the line. Brackets give the direction of the field that is absorbed. Only the main shares of the kinetic energy are given.", "The remaining notes are on the crystal's structure and ground state.", "The gap in r²SCAN is typically 20 to 30% too narrow, by our tests."], "structure": {"cell": {"a": 5.569, "c": 10.929}, "sites": [["Zn", "2a", 0, 0, 0], ["Ga", "2b", 0, 0, 0.5], ["Ga", "2c", 0, 0.5, 0.25], ["Se", "8g", 0.2362, 0.257, 0.6322]], "relaxed_in": "r²SCAN", "starting_structure": "a calculated one from the Materials Project"}, "values": {"infrared_active_lines": 10, "strongest_line_cm-1": 234, "its_intensity_km_per_mol": 430, "total_intensity_km_per_mol": 1348, "highest_polar_longitudinal_frequency_cm-1": 273, "lines": [{"frequency_cm-1": 82, "symmetry": "E (⊥ c)", "relative_intensity": 4, "raman_active": true, "kinetic_energy": "Se 59%, Zn 24%, Ga 17%"}, {"frequency_cm-1": 92, "symmetry": "B (∥ c)", "relative_intensity": 0, "raman_active": true, "kinetic_energy": "Zn 40%, Se 33%, Ga 27%"}, {"frequency_cm-1": 106, "symmetry": "E (⊥ c)", "relative_intensity": 0, "raman_active": true, "kinetic_energy": "Se 50%, Ga 40%"}, {"frequency_cm-1": 127, "symmetry": "B (∥ c)", "relative_intensity": 12, "raman_active": true, "kinetic_energy": "Se 64%, Ga 35%"}, {"frequency_cm-1": 142, "symmetry": "A", "relative_intensity": null, "raman_active": true, "kinetic_energy": "Se 100%"}, {"frequency_cm-1": 186, "symmetry": "A", "relative_intensity": null, "raman_active": true, "kinetic_energy": "Se 100%"}, {"frequency_cm-1": 193, "symmetry": "E (⊥ c)", "relative_intensity": 50, "raman_active": true, "kinetic_energy": "Zn 53%, Se 44%", "motion": "stretches Zn–Se"}, {"frequency_cm-1": 205, "symmetry": "A", "relative_intensity": null, "raman_active": true, "kinetic_energy": "Se 100%", "motion": "stretches Ga–Se"}, {"frequency_cm-1": 217, "symmetry": "B (∥ c)", "relative_intensity": 32, "raman_active": true, "kinetic_energy": "Se 52%, Zn 45%", "motion": "stretches Zn–Se"}, {"frequency_cm-1": 227, "symmetry": "B (∥ c)", "relative_intensity": 41, "raman_active": true, "kinetic_energy": "Se 50%, Ga 48%", "motion": "stretches Ga–Se"}, {"frequency_cm-1": 234, "symmetry": "E (⊥ c)", "relative_intensity": 100, "raman_active": true, "kinetic_energy": "Ga 52%, Se 48%", "motion": "stretches Ga–Se"}, {"frequency_cm-1": 248, "symmetry": "E (⊥ c)", "relative_intensity": 51, "raman_active": true, "kinetic_energy": "Ga 62%, Se 38%", "motion": "stretches Ga–Se"}, {"frequency_cm-1": 254, "symmetry": "B (∥ c)", "relative_intensity": 23, "raman_active": true, "kinetic_energy": "Ga 59%, Se 40%", "motion": "stretches Ga–Se"}]}, "measured": ["The measured highest Raman-active phonon that isn't an LO mode is 259 cm⁻¹, at room temperature, by Raman scattering, on a single crystal (Vilaplana et al., Journal of Applied Physics, 2013).", "A measured frequency includes anharmonicity, which a harmonic one leaves out, and a mode that the measurement doesn't see can lie higher."], "ground_state": {"method": "r²SCAN", "program": "dft", "energy_above_hull_meV_per_atom": 0, "magnetic_order": "none"}, "notes_on_the_results": {"notes": ["The Born charges, as means over directions and each element's atoms, are 2.08 for Zn, 2.63 for Ga and −1.84 for Se. A line's dipole needn't follow from the mean Born charges, since their principal values run from −2.39 to −1.01 for Se."]}, "run_times": {"this_property": ["r²SCAN DFPT Γ-point phonons, permittivity and Born charges with their ground state (7 atoms, 5×5×5 k-mesh, further k-points of its own for the field's response): 41 s on 16 vCPUs (AMD EPYC)."]}}